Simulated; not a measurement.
{"formula": "Cu3Co3Se8", "space_group": "R-3m", "property": "orbital make-up of the electronic states", "method": {"name": "r²SCAN, with Löwdin's projections of the states", "program": "our DFT code", "known_error": "In our tests on 61 crystals, our DFT code and VASP agreed within 0.05 eV on a centre and 1 point on a share nine times in ten, but another choice of orbitals often changes a share by 10 to 60% of itself, and typically moves a centre by 0.1 eV, or by 0.3 for an early metal's d and 0.7 for a metal's p."}, "notes": ["Our DFT code projects the states on free atoms' orbitals, made orthogonal by Löwdin's method, and our own script averages over energy, so counts and shares are approximate.", "A shell's centre is the mean energy of the middle 80% of its filled states, over all its element's atoms, and its marks are the means around their 10% and 90% points. Its count includes its share of the bonds, so a formally empty shell has one too.", "Energies are from the Fermi level, and states are counted down to −12 eV, or −17 for Se 4p. A shell may have gaps between its marks, so its centre is a mean and needn't be a level. Weight in a distant band can pull a mark far out, and the centre too.", "Densities of states are of both spins, and are converged to about 5%, except beside narrow peaks and in dips. Those at the Fermi level are averaged over about 0.1 eV, so beside a steep edge they take in its tail.", "The rest of the states lies in shells that aren't named, such as most elements' outer s, or in no orbital, as between the atoms. Most metals' empty p shells aren't projected on, so their neighbours' counts and shares take in part of that weight.", "These states are calculated without spin–orbit coupling, which would split Se 4p."], "values": {"filled_shells": {"Cu 3d": {"electrons_per_atom": 9.6, "centre_eV": -3.01, "lower_mark_eV": -4.5, "upper_mark_eV": -1.7}, "Co 3d": {"electrons_per_atom": 7.7, "centre_eV": -1.85, "lower_mark_eV": -4.0, "upper_mark_eV": -0.8}, "Se 4p": {"electrons_per_atom": 4.5, "centre_eV": -3.71, "lower_mark_eV": -6.0, "upper_mark_eV": -0.9}}, "states_at_the_fermi_level_per_eV_per_atom": 0.48, "mean_states_per_eV_per_atom_in_ranges_from_the_fermi_level": {"−1.5 to 0 eV": 0.95, "−0.3 to 0 eV": 0.59, "0 to 0.3 eV": 0.41, "0 to 1.5 eV": 0.43}, "shares_at_the_fermi_level_percent": {"Se 4p": 61, "Co 3d": 19, "Cu 3d": 15, "the rest": 5}, "states_at_the_fermi_level_per_eV_per_atom_of_its_element": {"Cu 3d": 0.34, "Co 3d": 0.43, "Se 4p": 0.52}}, "structure": {"cell": {"a": 7.034, "c": 17.681}, "sites": [["Cu", "3a", 0, 0, 0], ["Cu", "6c", 0, 0, 0.3734], ["Co", "9d", 0.5, 0, 0.5], ["Se", "6c", 0, 0, 0.238], ["Se", "18h", 0.1536, 0.8464, 0.091]], "relaxed_in": "r²SCAN", "starting_structure": "a calculated one from the Alexandria database"}, "ground_state": {"method": "r²SCAN", "program": "our DFT code", "energy_above_hull_meV_per_atom": 23, "magnetic_order": "none"}, "notes_on_the_results": {"notes": ["Within 1.5 eV of the Fermi level the density of states, per eV and atom and averaged over about 0.1 eV, is highest (2.08) at −1.25 eV. It stays above half of that from −1.53 to −0.93 eV, which reaches beyond those 1.5 eV. Within 1.5 eV of the Fermi level it is lowest (0.25) at +0.65 eV."]}, "run_times": {"this_property": ["Our DFT code, r²SCAN single point with density of states (14 atoms, 6×6×6 k-mesh, 12×12×12 k-mesh for the density of states): 41 s on 16 vCPUs (AMD EPYC)."]}}